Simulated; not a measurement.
{"property": "adsorption energy", "adsorbate": "HCl", "adsorbate_name": "hydrogen chloride", "adsorbate_formula": "HCl", "surface": "graphite(0001)", "series": ["Adsorption of the hydrides of Si, P, S and Cl on graphite(0001), changing the element", "Adsorption of the hydrogen halides on graphite(0001), changing the halogen", "Adsorption of HCl on layered materials, changing the material"], "definition": "The energy of the slab with one adsorbate, less those of the relaxed clean slab and the free adsorbate, so that a negative one means binding. It has no zero-point, thermal or spin–orbit term.", "method": "Plane-wave PAW DFT, with a dipole correction and Gaussian smearing of 0.2 eV, extrapolated to none. r²SCAN+rVV10 relaxed the slabs at a cutoff of 570 eV with a shifted 3×3 mesh. rev-vdW-DF2 and RPBE-D3 are self-consistent single points on those structures, at 510 eV. D3 is the dftd3 library's, with zero damping for RPBE. The free adsorbate is in a box, at Γ with 0.01 eV of smearing. The DFT code's cutoffs are the middle of a smooth edge, and its single points have its search for lower electronic states. The slab's runs have no spin.", "slab": "The slab was cut from the bulk crystal, with 3 sheets. The lowest 2 are held. Its cell has 150 C, and one adsorbate on one side, which is 0.77 per nm².", "search": "The learned potential PET-MAD with D3 and another learned potential proposed poses from 208 starts and 24 further moves. DFT took a few steps in 10 trials, and went on to relax 4. The search was for the whole molecule, and didn't look for its reactions, whose products may lie much lower. Starts were put in contact, so a barrier may lie between the gas and a structure here.", "known_errors": "Against 9 measured energies of hydrocarbons, N₂ and CO on graphite or graphene, r²SCAN+rVV10 passed our check. It missed them by 0.01 eV on average (3% of their mean), and changes between like cases by 0.02 eV (7%). The other methods' errors in the energies were 6% in rev-vdW-DF2 and 6% in RPBE-D3. None of those adsorbates had Cl, so this case counts as unchecked. In 76 adsorptions of molecules on silicon and, less often, its oxide and nitride, mostly weak ones, the mean differences from our values corrected to CCSD(T) were 8% (0.05 eV) for r²SCAN+rVV10, 10% for rev-vdW-DF2, 12% for ωB97M-V, 15% for RPBE-D3 and 17% for HSE06-D3. In 70 random cases, two searches that were at least as thorough as this one differed by over 0.05 eV in five (by up to 1.2 eV, or about 50%), and in a sixth only one of them found a minimum with the molecule whole. So a lower structure is missed in a few per cent or more. In 25 cases, 1.3 to 2 times the area moved the energy by 0.02 eV on average (1%), and 0.19 at most. In 27 cases on nine crystalline faces, a slab half as thick again moved it by 0.01 eV on average (1%) and 0.08 at most, but on rutile TiO₂(110) the thickness moved it by up to 0.3 eV (12%).", "adsorption_energy_eV": {"r²SCAN+rVV10": -0.18, "rev-vdW-DF2": -0.16, "RPBE-D3": -0.19}, "agreement": "The 3 functionals agree on the sign. They span 0.03 eV, or 17% of r²SCAN+rVV10's value.", "in_r²SCAN+rVV10": {"geometry": {"about": "A bond here is a distance within 0.4 Å of the sum of two covalent radii, or 0.3 Å with H.", "binding": "No atom of it is within bonding distance of the surface, and it has no ordinary hydrogen bond.", "pair_that_comes_nearest_to_a_bond_ang": {"adsorbate H to surface C": 2.41}, "height_of_its_lowest_Cl_over_the_outermost_C_ang": 3.45, "its_most_changed_bonds_free_and_adsorbed_ang": {"Cl–H": [[1.278, 1.285]]}, "largest_move_in_the_slab_but_for_H_ang": {"C": 0.03}, "shortest_distance_to_its_periodic_images_ang": 11.78}, "parts_of_the_energy_eV": {"straining_the_slab": 0.0, "straining_the_adsorbate": 0.0, "joining_the_two_in_those_shapes": -0.18}, "rVV10's_term_within_the_whole_eV": -0.1, "bader_charges_e": {"net_on_the_adsorbate's_atoms": -0.02}, "dipole_of_the_free_adsorbate_debye": 1.12, "work_function_clean_and_covered_eV": [4.29, 4.62], "vibrations": {"about": "Harmonic and unscaled. The slab is fixed. Modes against the surface are rough, and those under 100 cm⁻¹ aren't listed.", "free_per_cm": [2974], "adsorbed_per_cm": [2877, 204], "change_of_zero_point_energy_on_adsorption_eV": 0.02}, "structure": {"about": "In Å, from the slab's nearest atom, with z along the outward normal.", "cell_ang": [[12.274, 0.0, 0.0], [-6.137, 10.629, 0.0], [0.0, 0.0, 24.0]], "adsorbate": ["Cl 0.03 1.22 3.46", "H 0.08 0.62 2.33"], "nearest_atoms_of_the_slab": ["C 0.00 0.00 0.00", "C 1.23 0.71 0.00", "C -1.23 0.71 0.00", "C 1.23 2.13 0.00", "C -1.23 2.13 0.00", "C 0.00 -1.42 0.01", "C 0.00 2.83 0.00", "C 2.46 0.00 0.01", "C -2.46 0.00 0.01", "C 1.23 -2.13 0.01", "C -1.23 -2.13 0.01", "C 2.46 -1.42 0.01"]}}, "orbital_levels_from_the_vacuum_eV": {"about": "An empty level within 1.2 eV of the vacuum is left out.", "r²SCAN+rVV10": {"free_adsorbate": {"highest_filled": -8.34}}}, "runs_below": "They are those on the slab with its adsorbate, and any that ran out of memory. The references' had like inputs, and are left out with their warnings. The first steps were stopped after six on purpose, which the DFT code can call a failure.", "run_times": ["relaxations with a learned potential, and not DFT (152 atoms): 17 s on one shared H100.", "search for poses with the learned potential PET-MAD-S 1.6.0 and D3 (152 atoms): 1,235 s on 16 vCPUs (Intel Xeon).", "r²SCAN+rVV10 first steps from several poses in the DFT code, 3 runs (152 atoms): 632 to 1,369 s each on 8 vCPUs (AMD EPYC, Intel Xeon).", "r²SCAN+rVV10 relaxation, 4 runs (152 atoms): 330 to 2,028 s each on 8 vCPUs (AMD EPYC).", "r²SCAN+rVV10 forces at displaced structures, for vibrations, in the DFT code (152 atoms): 1,231 s on 8 vCPUs (AMD EPYC).", "r²SCAN+rVV10 single point, 2 runs (152 atoms): 134 to 272 s each on 8 vCPUs (AMD EPYC).", "rev-vdW-DF2 and RPBE single points (152 atoms): 177 s on 8 vCPUs (AMD EPYC)."]}